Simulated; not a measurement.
{"material": "HfC on InAlAs₂(001)", "family": "semiconductors under one contact", "design": {"semiconductor": "InAlAs2", "face": "(001)", "contact": "HfC"}, "name": "HfC on InAlAs₂(001)", "semiconductor": "InAlAs2", "semiconductor_face": "(001)", "contact": "HfC", "contact_structure": "rock salt", "contact_space_group": "Fm-3m", "spin": "none, so any magnetic order is left out", "terminating_element": null, "segregated_element": null, "method": "Periodic cells of alternating semiconductor and contact, each with two interfaces and its own orientation of the contact, which takes the strain. The learned potential PET-MAD chose each cell's endings and arrangement. Our DFT code then relaxed all but the semiconductor's middle in r²SCAN (PAW, 480 eV). A barrier joins r²SCAN's Fermi level to the bulk's HSE06 band edges through the electrostatic potential in that middle, with spin–orbit coupling in the valence edge. It and the interface energy are means of the cell's two interfaces. The interface energy is against the bulk semiconductor and the strained contact, whose strain energy is the learned potential's, at the chemical potentials given, which are in the middle of any range that is left free, and against the pure element for any added atoms. That with no reservoir has each cell at the potentials that favour it least, of those that the two crystals allow with the difference between the two mixed elements held as given. A relaxation has settled once its forces are under 0.12 eV/Å and the next step promises under 0.03 eV, or once they are under 0.35 eV/Å and two steps have gained under 0.03 eV.", "check_against_measurements": {"summary": "The calculated electron barriers were compared with 84 published values, for cleanly laid metals and a few silicides on 16 semiconductors, and their difference between two semiconductors under one contact was 0.42 eV off (root mean square), or 0.38 eV without two partly finished cases. Diamond, SiC, GaN and ZnO were then set aside, as their barriers had been 0.6 to 1.2 eV off in separate checks of changing the contact, and on the other eleven it was 0.30 eV off, against 0.58 eV for predicting none, with barriers that were 0.16 eV too low on average, and nearly 0.4 eV on ZnS, ZnTe and CdTe. The difference between two contacts on one III–V crystal was worse than predicting none, and so was that between two nitrides or other such compounds on Si or Ge. On Ge, counting a later comparison, six of the seven contacts that were calculated under 0.35 eV measure 0.49 to 0.60. The ordered alloys, InAs, GaSb, AlSb, AlP, BP, BAs, BeTe, CdSe, the polar faces of CdS, compound contacts on any of these but Si and Ge, hole barriers, interface energies and the effect of changing the face are unchecked.", "properties": {"electron barrier": {"bar": "missed, with an error in a change of 0.42 eV, against a bar of 0.40 and 1.50 for predicting no change, once two partly finished cases are counted", "least_change_taken_as_resolved": "0.45 eV"}}, "failed": {"a barrier's change between two contacts on one III–V crystal": "an error in a change of 0.22 eV, against a bar of 0.40 and 0.17 for predicting no change", "a barrier's change between two nitrides or other such compounds on Si or Ge": "an error in a change of 0.36 eV, against a bar of 0.40 and 0.26 for predicting no change"}}, "notes": ["arsenic's chemical potential is against its layers as r²SCAN relaxed them, which lie much further apart than in grey arsenic", "every interface is clean and at 0 K; the search lets the outer 3 to 4 Å of each crystal mix, which for a reactive metal can take up most or all of the contact, as that may be only 11 Å thick", "the search is short and can miss the lowest arrangement, and the barriers have no image lowering or band bending", "the k-mesh is shifted to leave out the zone's centre, so states at a band's very edge aren't sampled; a negative barrier means that the Fermi level lies in the band, and its size is rough", "VASP supplied the band edges' small steps from the k-mesh to the true extrema, and the spin–orbit shift", "the two mixed elements' chemical potentials differ as the energies of formation of InAs and AlAs do, or as nearly as the contact allows", "InAlAs₂ is an ordered crystal, which stands for the alloy with equal parts"], "caution": "Some of these results are doubtful; see the notes after them.", "electron_barrier_eV": 0.39, "hole_barrier_eV": 0.97, "hse06_band_gap_eV": 1.36, "interface_energy_J_per_m2": 1.02, "interface_energy_with_no_reservoir_J_per_m2": 2.08, "values_are": "means over the cells", "cells_without_a_result": 0, "barrier_standard_error_eV": 0.11, "barrier_standard_error_is": "from these cells' scatter", "chemical_potentials_against_the_elements_eV": {"In": -0.37, "Al": -0.85, "As": -0.37, "Hf": -1.14, "C": -1.14}, "cells": [{"contact_face": "(111)", "contact_strains_percent": [3.4, -0.5], "area_angstrom2": 86.3, "formula": "C45Al20As41Hf54In18", "electron_barrier_eV": 0.29, "hole_barrier_eV": 1.07, "interface_energy_J_per_m2": 0.88, "rough_electron_barriers_at_the_semiconductors_upper_and_lower_faces_from_the_field_in_its_middle_eV": [0.46, 0.11], "depth_of_the_deepest_atom_whose_bonding_differs_from_the_bulks_angstrom": 4.4, "k_mesh": [6, 2, 1], "largest_force_eV_per_angstrom": 0.087, "relaxation_settled": true, "thickest_mixed_layer_angstrom": 0.0, "contact_atoms": 99, "contact_atoms_over_3.6_angstrom_from_the_semiconductors": 73, "structure_from_the_learned_potential": {"lattice_angstrom": [[4.156, 4.156, 0.0], [-12.467, 8.311, 0.0], [0.733, -3.825, 38.155]], "species": ["Hf", "Hf", "Hf", "Hf", "Hf", "Hf", "Hf", "Hf", "Hf", "C", "C", "C", "C", "C", "C", "C", "C", "C", "Hf", "Hf", "Hf", "Hf", "Hf", "Hf", "Hf", "Hf", "Hf", "As", "As", "As", "As", "As", "In", "In", "In", "Al", "Al", "Al", "Al", "Al", "As", "As", "As", "As", "As", "In", "In", "In", "In", "In", "As", "As", "As", "As", "As", "Al", "Al", "Al", "Al", "Al", "As", "As", "As", "As", "As", "In", "In", "In", "In", "In", "As", "As", "As", "As", "As", "Al", "Al", "Al", "Al", "Al", "As", "As", "As", "As", "As", "In", "In", "In", "In", "In", "As", "As", "As", "As", "As", "Al", "Al", "Al", "Al", "Al", "As", "As", "As", "As", "As", "As", "Hf", "Hf", "Hf", "Hf", "Hf", "Hf", "Hf", "Hf", "Hf", "C", "C", "C", "C", "C", "C", "C", "C", "C", "Hf", "Hf", "Hf", "Hf", "Hf", "Hf", "Hf", "Hf", "Hf", "C", "C", "C", "C", "C", "C", "C", "C", "C", "Hf", "Hf", "Hf", "Hf", "Hf", "Hf", "Hf", "Hf", "Hf", "C", "C", "C", "C", "C", "C", "C", "C", "C", "Hf", "Hf", "Hf", "Hf", "Hf", "Hf", "Hf", "Hf", "Hf", "C", "C", "C", "C", "C", "C", "C", "C", "C"], "cartesian_positions_angstrom": [[-7.149, 8.577, -13.766], [-8.065, 5.355, -13.747], [-1.615, 7.202, -13.731], [-2.543, 3.966, -13.716], [-10.397, 7.66, -13.757], [-4.847, 6.268, -13.72], [0.704, 4.9, -13.728], [-0.231, 1.67, -13.725], [-9.454, 10.917, -13.753], [0.227, 6.734, -12.279], [-8.531, 7.17, -12.322], [-5.333, 8.098, -12.306], [-3.004, 5.793, -12.265], [-7.637, 10.463, -12.33], [-6.22, 4.871, -12.256], [-10.883, 9.516, -12.298], [-0.689, 3.496, -12.267], [2.543, 4.449, -12.24], [-5.784, 9.93, -11.209], [-8.979, 9.037, -11.268], [-6.712, 6.734, -11.091], [-4.393, 4.425, -11.111], [-1.113, 5.365, -11.186], [-3.502, 7.682, -11.168], [1.179, 3.017, -11.168], [-2.06, 2.14, -11.098], [-12.23, 8.139, -11.137], [-7.218, 8.661, -9.267], [-8.114, 5.498, -9.149], [-4.588, 6.092, -8.836], [-0.203, 2.144, -8.913], [0.523, 6.047, -8.802], [-10.186, 7.422, -8.781], [3.029, 2.4, -8.853], [-1.983, 6.965, -8.864], [-8.217, 9.084, -7.068], [-4.032, 4.094, -7.385], [-4.273, 8.142, -7.314], [-0.133, 0.212, -7.306], [0.023, 4.096, -7.356], [-10.398, 8.246, -6.032], [-6.22, 4.077, -6.038], [-6.228, 8.326, -5.846], [2.021, 4.171, -5.89], [-2.031, 4.17, -5.961], [-6.233, 10.389, -4.298], [-2.078, 6.233, -4.298], [-6.233, 6.233, -4.298], [-10.389, 10.389, -4.298], [-2.078, 2.078, -4.298], [-8.311, 6.233, -2.695], [0.0, 6.233, -2.695], [-4.156, 6.233, -2.695], [-8.311, 10.389, -2.695], [0.0, 2.078, -2.695], [-8.311, 8.311, -1.348], [-4.156, 4.156, -1.348], [-4.156, 8.311, -1.348], [0.0, 0.0, -1.348], [0.0, 4.156, -1.348], [-10.389, 8.311, 0.0], [-6.233, 4.156, 0.0], [-6.233, 8.311, 0.0], [2.078, 4.156, 0.0], [-2.078, 4.156, 0.0], [-6.233, 10.389, 1.603], [-2.078, 6.233, 1.603], [-6.233, 6.233, 1.603], [-10.389, 10.389, 1.603], [-2.078, 2.078, 1.603], [-8.311, 6.233, 3.206], [0.0, 6.233, 3.206], [-4.156, 6.233, 3.206], [-8.311, 10.389, 3.206], [0.0, 2.078, 3.206], [-8.311, 8.311, 4.554], [-4.156, 4.156, 4.554], [-4.156, 8.311, 4.554], [0.0, 0.0, 4.554], [0.0, 4.156, 4.554], [-10.385, 8.259, 5.875], [-6.232, 4.108, 5.918], [-6.248, 8.335, 5.873], [2.079, 4.204, 5.937], [-2.069, 4.154, 5.944], [-10.322, 10.354, 7.399], [-6.324, 6.245, 7.412], [-6.266, 10.369, 7.516], [-2.038, 6.211, 7.584], [-2.088, 2.119, 7.604], [-4.263, 6.267, 8.986], [0.138, 2.014, 9.042], [-8.349, 6.209, 9.098], [-8.336, 10.3, 9.132], [0.009, 6.281, 9.327], [-12.343, 8.248, 10.402], [0.38, 4.05, 10.43], [-4.249, 8.27, 10.425], [-8.317, 8.222, 10.509], [-4.45, 4.349, 10.522], [-6.224, 8.286, 11.884], [-10.423, 8.004, 11.904], [-6.5, 4.713, 11.911], [2.352, 4.08, 11.931], [-3.034, 5.565, 12.052], [-1.076, 3.247, 12.102], [-3.653, 7.497, 13.874], [-4.612, 4.317, 13.922], [-6.892, 6.593, 13.923], [0.945, 2.93, 13.937], [-8.27, 12.129, 13.942], [-2.231, 1.947, 13.967], [-6.004, 9.89, 13.97], [-1.407, 5.142, 14.022], [-9.199, 8.916, 14.032], [-4.149, 9.38, 15.04], [-5.076, 6.129, 15.054], [-1.848, 7.058, 15.082], [-0.423, 1.487, 15.095], [-9.646, 10.761, 15.103], [0.504, 4.721, 15.108], [-7.338, 8.465, 15.111], [-2.76, 3.8, 15.125], [-10.573, 7.571, 15.17], [-5.518, 7.983, 16.525], [0.021, 6.589, 16.532], [-6.46, 4.734, 16.528], [2.336, 4.27, 16.558], [-11.059, 9.369, 16.563], [-3.226, 5.663, 16.548], [-8.736, 7.064, 16.561], [-7.812, 10.304, 16.57], [-0.903, 3.342, 16.568], [0.953, 2.907, 17.819], [-8.278, 12.142, 17.826], [-1.365, 5.205, 17.803], [-2.284, 1.973, 17.812], [-3.666, 7.522, 17.794], [-4.6, 4.285, 17.797], [-5.963, 9.832, 17.811], [-6.89, 6.598, 17.799], [-9.197, 8.912, 17.821], [-2.746, 3.822, 19.166], [0.487, 4.75, 19.168], [-5.054, 6.133, 19.157], [-1.819, 7.055, 19.159], [-7.351, 8.448, 19.168], [-4.125, 9.366, 19.163], [-9.665, 10.754, 19.178], [-10.584, 7.525, 19.178], [-0.436, 1.515, 19.18], [-0.896, 3.365, 20.486], [2.338, 4.29, 20.491], [-3.201, 5.673, 20.477], [0.03, 6.597, 20.482], [-5.505, 7.985, 20.478], [-6.431, 4.751, 20.477], [-7.815, 10.296, 20.488], [-8.737, 7.064, 20.483], [-11.05, 9.372, 20.491], [-4.575, 4.292, 21.795], [-1.348, 5.215, 21.798], [-6.888, 6.602, 21.789], [-3.658, 7.526, 21.79], [-9.197, 8.919, 21.8], [-5.965, 9.841, 21.8], [0.957, 2.91, 21.806], [-8.276, 12.148, 21.81], [-2.274, 1.983, 21.808], [-2.735, 3.822, 23.16], [0.494, 4.748, 23.165], [-5.039, 6.137, 23.147], [-1.809, 7.056, 23.152], [-7.355, 8.455, 23.15], [-4.122, 9.378, 23.147], [-9.665, 10.758, 23.166], [-10.587, 7.532, 23.162], [-0.427, 1.52, 23.168]]}, "structure_relaxed_in_r2scan": {"lattice_angstrom": [[4.156, 4.156, 0.0], [-12.467, 8.311, 0.0], [0.689, -3.741, 38.199]], "species": ["Hf", "Hf", "Hf", "Hf", "Hf", "Hf", "Hf", "Hf", "Hf", "C", "C", "C", "C", "C", "C", "C", "C", "C", "Hf", "Hf", "Hf", "Hf", "Hf", "Hf", "Hf", "Hf", "Hf", "As", "As", "As", "As", "As", "In", "In", "In", "Al", "Al", "Al", "Al", "Al", "As", "As", "As", "As", "As", "In", "In", "In", "In", "In", "As", "As", "As", "As", "As", "Al", "Al", "Al", "Al", "Al", "As", "As", "As", "As", "As", "In", "In", "In", "In", "In", "As", "As", "As", "As", "As", "Al", "Al", "Al", "Al", "Al", "As", "As", "As", "As", "As", "In", "In", "In", "In", "In", "As", "As", "As", "As", "As", "Al", "Al", "Al", "Al", "Al", "As", "As", "As", "As", "As", "As", "Hf", "Hf", "Hf", "Hf", "Hf", "Hf", "Hf", "Hf", "Hf", "C", "C", "C", "C", "C", "C", "C", "C", "C", "Hf", "Hf", "Hf", "Hf", "Hf", "Hf", "Hf", "Hf", "Hf", "C", "C", "C", "C", "C", "C", "C", "C", "C", "Hf", "Hf", "Hf", "Hf", "Hf", "Hf", "Hf", "Hf", "Hf", "C", "C", "C", "C", "C", "C", "C", "C", "C", "Hf", "Hf", "Hf", "Hf", "Hf", "Hf", "Hf", "Hf", "Hf", "C", "C", "C", "C", "C", "C", "C", "C", "C"], "cartesian_positions_angstrom": [[-7.107, 8.505, -13.819], [-8.026, 5.284, -13.804], [-1.569, 7.149, -13.822], [-2.495, 3.891, -13.815], [-10.351, 7.587, -13.812], [-4.801, 6.21, -13.789], [0.762, 4.821, -13.82], [-0.172, 1.586, -13.785], [-9.413, 10.839, -13.805], [0.28, 6.673, -12.366], [-8.474, 7.117, -12.358], [-5.256, 8.041, -12.338], [-2.995, 5.728, -12.335], [-7.594, 10.375, -12.362], [-6.164, 4.804, -12.321], [-10.85, 9.432, -12.332], [-0.632, 3.422, -12.368], [2.599, 4.382, -12.316], [-5.726, 9.853, -11.234], [-8.951, 8.978, -11.291], [-6.659, 6.669, -11.151], [-4.35, 4.356, -11.192], [-1.08, 5.288, -11.335], [-3.402, 7.604, -11.171], [1.191, 2.99, -11.169], [-2.001, 2.049, -11.19], [-12.188, 8.067, -11.142], [-7.153, 8.632, -9.304], [-7.951, 5.45, -9.197], [-4.264, 6.086, -8.857], [-0.2, 1.946, -8.973], [0.632, 5.2, -9.268], [-10.203, 7.335, -8.842], [2.923, 2.279, -8.866], [-1.546, 6.846, -8.906], [-8.225, 8.955, -7.132], [-4.266, 4.118, -7.261], [-4.18, 8.113, -7.349], [-0.058, 0.025, -7.366], [0.006, 3.882, -7.362], [-10.383, 8.269, -5.988], [-6.312, 4.192, -5.862], [-6.202, 8.325, -5.888], [2.05, 4.142, -5.922], [-2.093, 4.139, -6.007], [-6.233, 10.389, -4.298], [-2.078, 6.233, -4.298], [-6.233, 6.233, -4.298], [-10.389, 10.389, -4.298], [-2.078, 2.078, -4.298], [-8.311, 6.233, -2.695], [0.0, 6.233, -2.695], [-4.156, 6.233, -2.695], [-8.311, 10.389, -2.695], [0.0, 2.078, -2.695], [-8.311, 8.311, -1.348], [-4.156, 4.156, -1.348], [-4.156, 8.311, -1.348], [0.0, 0.0, -1.348], [0.0, 4.156, -1.348], [-10.389, 8.311, 0.0], [-6.233, 4.156, 0.0], [-6.233, 8.311, 0.0], [2.078, 4.156, 0.0], [-2.078, 4.156, 0.0], [-6.233, 10.389, 1.603], [-2.078, 6.233, 1.603], [-6.233, 6.233, 1.603], [-10.389, 10.389, 1.603], [-2.078, 2.078, 1.603], [-8.311, 6.233, 3.206], [0.0, 6.233, 3.206], [-4.156, 6.233, 3.206], [-8.311, 10.389, 3.206], [0.0, 2.078, 3.206], [-8.311, 8.311, 4.554], [-4.156, 4.156, 4.554], [-4.156, 8.311, 4.554], [0.0, 0.0, 4.554], [0.0, 4.156, 4.554], [-10.382, 8.254, 5.868], [-6.235, 4.11, 5.907], [-6.248, 8.334, 5.868], [2.079, 4.198, 5.922], [-2.068, 4.151, 5.927], [-10.321, 10.349, 7.4], [-6.319, 6.244, 7.422], [-6.244, 10.367, 7.529], [-2.038, 6.207, 7.575], [-2.088, 2.111, 7.595], [-4.253, 6.219, 8.982], [0.13, 2.013, 9.028], [-8.335, 6.182, 9.116], [-8.33, 10.309, 9.116], [0.011, 6.27, 9.303], [-12.333, 8.252, 10.407], [0.377, 4.048, 10.423], [-4.226, 8.208, 10.456], [-8.314, 8.234, 10.511], [-4.43, 4.305, 10.568], [-6.221, 8.295, 11.869], [-10.405, 7.995, 11.885], [-6.502, 4.769, 11.906], [2.357, 4.056, 11.902], [-3.029, 5.614, 12.024], [-1.071, 3.261, 12.088], [-3.627, 7.527, 13.887], [-4.585, 4.304, 13.919], [-6.884, 6.613, 13.939], [0.95, 2.948, 13.933], [-8.253, 12.118, 13.934], [-2.246, 1.965, 13.959], [-5.998, 9.893, 13.97], [-1.378, 5.179, 14.029], [-9.19, 8.922, 14.015], [-4.143, 9.386, 15.035], [-5.06, 6.135, 15.04], [-1.839, 7.08, 15.085], [-0.433, 1.499, 15.071], [-9.636, 10.777, 15.086], [0.516, 4.72, 15.108], [-7.312, 8.476, 15.102], [-2.731, 3.836, 15.12], [-10.557, 7.6, 15.157], [-5.506, 7.996, 16.544], [0.031, 6.605, 16.549], [-6.436, 4.753, 16.537], [2.345, 4.289, 16.554], [-11.045, 9.372, 16.56], [-3.209, 5.681, 16.552], [-8.736, 7.077, 16.557], [-7.809, 10.314, 16.563], [-0.888, 3.364, 16.567], [0.966, 2.918, 17.806], [-8.266, 12.154, 17.81], [-1.351, 5.221, 17.8], [-2.272, 1.988, 17.797], [-3.656, 7.538, 17.786], [-4.588, 4.301, 17.789], [-5.955, 9.843, 17.799], [-6.884, 6.614, 17.787], [-9.187, 8.926, 17.814], [-2.737, 3.841, 19.164], [0.496, 4.762, 19.164], [-5.044, 6.148, 19.161], [-1.813, 7.072, 19.159], [-7.348, 8.459, 19.164], [-4.116, 9.381, 19.161], [-9.656, 10.768, 19.166], [-10.577, 7.537, 19.173], [-0.425, 1.528, 19.169], [-0.884, 3.382, 20.472], [2.348, 4.304, 20.472], [-3.196, 5.688, 20.469], [0.039, 6.614, 20.473], [-5.5, 7.995, 20.472], [-6.426, 4.764, 20.468], [-7.804, 10.309, 20.479], [-8.73, 7.076, 20.472], [-11.041, 9.383, 20.477], [-4.574, 4.307, 21.778], [-1.346, 5.234, 21.779], [-6.884, 6.616, 21.779], [-3.652, 7.542, 21.778], [-9.187, 8.927, 21.783], [-5.957, 9.848, 21.787], [0.964, 2.924, 21.778], [-8.267, 12.156, 21.785], [-2.27, 2.001, 21.783], [-2.729, 3.844, 23.147], [0.498, 4.769, 23.143], [-5.038, 6.149, 23.149], [-1.807, 7.074, 23.149], [-7.347, 8.458, 23.148], [-4.118, 9.387, 23.144], [-9.657, 10.776, 23.146], [-10.577, 7.538, 23.152], [-0.421, 1.536, 23.146]]}}, {"contact_face": "(100)", "contact_strains_percent": [0.1, 0.1], "area_angstrom2": 86.3, "formula": "C39Al20As46Hf47In20", "electron_barrier_eV": 0.5, "hole_barrier_eV": 0.86, "interface_energy_J_per_m2": 1.16, "rough_electron_barriers_at_the_semiconductors_upper_and_lower_faces_from_the_field_in_its_middle_eV": [0.39, 0.62], "k_mesh": [4, 4, 1], "largest_force_eV_per_angstrom": 0.05, "relaxation_settled": true, "thickest_mixed_layer_angstrom": 0.0, "contact_atoms": 86, "contact_atoms_over_3.6_angstrom_from_the_semiconductors": 54, "structure_from_the_learned_potential": {"lattice_angstrom": [[4.156, 8.311, 0.0], [-8.311, 4.156, 0.0], [1.184, 3.004, 38.013]], "species": ["Hf", "Hf", "Hf", "Hf", "Hf", "C", "Hf", "Hf", "Hf", "C", "C", "C", "C", "C", "C", "C", "Hf", "Hf", "C", "Hf", "Hf", "Hf", "Hf", "C", "C", "Hf", "Hf", "C", "As", "As", "As", "As", "As", "As", "In", "In", "In", "In", "In", "As", "As", "As", "As", "As", "Al", "Al", "Al", "Al", "Al", "As", "As", "As", "As", "As", "In", "In", "In", "In", "In", "As", "As", "As", "As", "As", "Al", "Al", "Al", "Al", "Al", "As", "As", "As", "As", "As", "In", "In", "In", "In", "In", "As", "As", "As", "As", "As", "Al", "Al", "Al", "Al", "Al", "As", "As", "As", "As", "As", "In", "In", "In", "In", "In", "As", "As", "As", "As", "As", "Al", "Al", "Al", "Al", "Al", "As", "As", "As", "As", "As", "C", "C", "C", "Hf", "Hf", "Hf", "Hf", "Hf", "Hf", "Hf", "C", "C", "C", "Hf", "C", "Hf", "C", "Hf", "Hf", "C", "Hf", "Hf", "C", "Hf", "C", "Hf", "C", "C", "C", "C", "C", "C", "C", "C", "Hf", "Hf", "Hf", "Hf", "Hf", "Hf", "Hf", "Hf", "C", "C", "C", "C", "C", "C", "C", "C", "Hf", "Hf", "Hf", "Hf", "Hf", "Hf", "Hf", "Hf"], "cartesian_positions_angstrom": [[-1.712, 9.822, -16.003], [-2.752, 2.554, -15.995], [-0.685, 6.713, -15.962], [-4.838, 8.779, -15.961], [-3.789, 5.659, -15.956], [0.36, 8.814, -15.85], [-6.907, 4.633, -15.931], [2.425, 7.764, -15.934], [0.351, 3.592, -15.939], [-2.765, 7.771, -15.845], [1.411, 5.659, -15.84], [-1.716, 4.604, -15.838], [-5.885, 6.718, -15.831], [-4.828, 3.558, -15.822], [-3.789, 10.846, -15.812], [-0.687, 1.526, -15.783], [-3.828, 10.955, -13.649], [1.317, 5.811, -13.665], [-0.677, 6.731, -13.672], [0.354, 8.664, -13.637], [-2.716, 7.581, -13.649], [-4.842, 3.718, -13.625], [-5.783, 6.57, -13.642], [-3.809, 5.654, -13.639], [-6.886, 4.592, -13.582], [-1.767, 4.816, -13.623], [-0.627, 1.386, -13.575], [2.476, 7.756, -13.517], [0.358, 3.625, -12.784], [-4.83, 8.772, -12.75], [-2.754, 2.622, -12.555], [-1.721, 9.745, -12.55], [-6.871, 4.763, -11.585], [1.842, 7.756, -11.586], [-2.048, 6.092, -10.632], [-2.093, 10.809, -10.154], [-1.994, 1.767, -10.121], [-6.163, 6.915, -10.011], [2.074, 5.59, -10.013], [-4.149, 2.105, -8.634], [-0.128, 6.225, -8.677], [-3.995, 6.247, -8.689], [-4.122, 10.376, -8.566], [0.03, 2.095, -8.529], [-4.14, 4.219, -7.286], [-4.072, 8.262, -7.248], [-0.004, -0.01, -7.213], [-0.062, 4.221, -7.228], [-0.032, 8.275, -7.301], [-6.213, 4.157, -5.916], [-6.221, 8.312, -5.948], [2.046, 8.311, -5.926], [-2.111, 4.161, -5.88], [-2.044, 8.307, -5.879], [-2.078, 10.389, -4.298], [-6.233, 6.233, -4.298], [2.078, 6.233, -4.298], [-2.078, 2.078, -4.298], [-2.078, 6.233, -4.298], [-4.156, 2.078, -2.695], [-4.156, 6.233, -2.695], [-4.156, 10.389, -2.695], [0.0, 2.078, -2.695], [0.0, 6.233, -2.695], [-4.156, 4.156, -1.348], [-4.156, 8.311, -1.348], [0.0, 0.0, -1.348], [0.0, 4.156, -1.348], [0.0, 8.311, -1.348], [-6.233, 4.156, 0.0], [-6.233, 8.311, 0.0], [2.078, 8.311, 0.0], [-2.078, 4.156, 0.0], [-2.078, 8.311, 0.0], [-2.078, 10.389, 1.603], [-6.233, 6.233, 1.603], [2.078, 6.233, 1.603], [-2.078, 2.078, 1.603], [-2.078, 6.233, 1.603], [-4.156, 2.078, 3.206], [-4.156, 6.233, 3.206], [-4.156, 10.389, 3.206], [0.0, 2.078, 3.206], [0.0, 6.233, 3.206], [-4.156, 4.156, 4.554], [-4.156, 8.311, 4.554], [0.0, 0.0, 4.554], [0.0, 4.156, 4.554], [0.0, 8.311, 4.554], [-6.237, 4.08, 5.89], [-6.229, 8.396, 5.889], [2.073, 8.356, 5.948], [-2.09, 4.124, 5.911], [-2.061, 8.224, 5.917], [-6.219, 6.241, 7.338], [-2.008, 10.29, 7.487], [-2.05, 6.151, 7.561], [2.095, 6.297, 7.564], [-2.216, 2.109, 7.599], [0.037, 2.393, 8.968], [-4.218, 6.194, 9.009], [-4.059, 10.401, 9.122], [-0.102, 10.306, 9.293], [0.037, 6.108, 9.29], [0.136, 0.251, 10.023], [-4.699, 8.279, 10.367], [-4.506, 4.247, 10.606], [0.864, 4.138, 10.661], [-0.028, 8.086, 10.691], [2.416, 8.545, 11.516], [-6.668, 5.44, 11.845], [-2.624, 3.552, 12.063], [-3.695, 6.475, 12.189], [-1.527, 10.947, 12.348], [-0.482, 7.69, 12.7], [0.515, 4.505, 12.75], [-4.722, 9.684, 12.917], [-0.477, 2.493, 12.894], [-1.367, 5.663, 12.903], [-3.861, 11.656, 12.978], [-5.771, 7.762, 12.959], [-2.633, 8.7, 12.968], [1.543, 6.482, 12.998], [0.529, 9.629, 13.025], [-1.574, 5.563, 15.098], [-0.544, 2.423, 15.09], [-2.605, 8.669, 15.138], [-0.539, 7.648, 15.241], [-3.668, 11.804, 15.154], [-2.664, 3.53, 15.253], [-5.741, 7.598, 15.159], [0.491, 4.491, 15.248], [-3.686, 6.541, 15.259], [1.539, 6.606, 15.171], [-6.723, 5.521, 15.277], [-4.691, 9.685, 15.266], [0.519, 9.731, 15.167], [-1.554, 10.827, 15.269], [-4.694, 4.524, 15.244], [2.587, 8.684, 15.35], [-4.695, 9.706, 17.513], [-3.647, 6.596, 17.49], [-0.534, 7.632, 17.49], [0.499, 4.512, 17.5], [-6.78, 5.554, 17.49], [-1.58, 10.749, 17.498], [-2.604, 3.481, 17.478], [2.582, 8.673, 17.504], [-0.532, 2.454, 17.516], [-3.651, 11.777, 17.538], [-4.688, 4.521, 17.558], [0.492, 9.72, 17.525], [1.534, 6.582, 17.524], [-5.732, 7.636, 17.522], [-2.613, 8.672, 17.5], [-1.568, 5.565, 17.514], [-5.733, 7.628, 19.833], [-4.692, 4.519, 19.847], [-1.57, 5.554, 19.837], [-0.532, 2.441, 19.83], [-3.654, 11.789, 19.846], [-2.614, 8.667, 19.81], [0.505, 9.712, 19.808], [1.541, 6.589, 19.85], [2.579, 8.677, 19.812], [-4.695, 9.705, 19.813], [-1.58, 10.737, 19.807], [-0.531, 7.641, 19.801], [0.514, 4.513, 19.81], [-6.782, 5.569, 19.809], [-3.652, 6.613, 19.8], [-2.599, 3.47, 19.796]]}, "structure_relaxed_in_r2scan": {"lattice_angstrom": [[4.156, 8.311, 0.0], [-8.311, 4.156, 0.0], [1.208, 2.991, 38.047]], "species": ["Hf", "Hf", "Hf", "Hf", "Hf", "C", "Hf", "Hf", "Hf", "C", "C", "C", "C", "C", "C", "C", "Hf", "Hf", "C", "Hf", "Hf", "Hf", "Hf", "C", "C", "Hf", "Hf", "C", "As", "As", "As", "As", "As", "As", "In", "In", "In", "In", "In", "As", "As", "As", "As", "As", "Al", "Al", "Al", "Al", "Al", "As", "As", "As", "As", "As", "In", "In", "In", "In", "In", "As", "As", "As", "As", "As", "Al", "Al", "Al", "Al", "Al", "As", "As", "As", "As", "As", "In", "In", "In", "In", "In", "As", "As", "As", "As", "As", "Al", "Al", "Al", "Al", "Al", "As", "As", "As", "As", "As", "In", "In", "In", "In", "In", "As", "As", "As", "As", "As", "Al", "Al", "Al", "Al", "Al", "As", "As", "As", "As", "As", "C", "C", "C", "Hf", "Hf", "Hf", "Hf", "Hf", "Hf", "Hf", "C", "C", "C", "Hf", "C", "Hf", "C", "Hf", "Hf", "C", "Hf", "Hf", "C", "Hf", "C", "Hf", "C", "C", "C", "C", "C", "C", "C", "C", "Hf", "Hf", "Hf", "Hf", "Hf", "Hf", "Hf", "Hf", "C", "C", "C", "C", "C", "C", "C", "C", "Hf", "Hf", "Hf", "Hf", "Hf", "Hf", "Hf", "Hf"], "cartesian_positions_angstrom": [[-1.729, 9.835, -16.008], [-2.768, 2.568, -16.005], [-0.703, 6.728, -15.982], [-4.85, 8.795, -15.978], [-3.804, 5.67, -15.976], [0.343, 8.827, -15.856], [-6.925, 4.642, -15.945], [2.407, 7.774, -15.947], [0.338, 3.608, -15.968], [-2.779, 7.78, -15.858], [1.392, 5.679, -15.854], [-1.728, 4.622, -15.856], [-5.896, 6.728, -15.849], [-4.845, 3.579, -15.827], [-3.806, 10.867, -15.811], [-0.704, 1.538, -15.797], [-3.855, 10.976, -13.645], [1.308, 5.82, -13.681], [-0.689, 6.733, -13.699], [0.334, 8.666, -13.637], [-2.736, 7.586, -13.669], [-4.858, 3.732, -13.635], [-5.81, 6.591, -13.672], [-3.829, 5.67, -13.673], [-6.895, 4.624, -13.57], [-1.777, 4.825, -13.638], [-0.646, 1.418, -13.604], [2.449, 7.774, -13.51], [0.348, 3.645, -12.72], [-4.84, 8.775, -12.704], [-2.766, 2.635, -12.514], [-1.748, 9.756, -12.542], [-6.958, 4.773, -11.546], [1.779, 7.703, -11.546], [-2.042, 6.055, -10.617], [-2.067, 10.852, -10.133], [-1.999, 1.665, -10.112], [-6.15, 6.911, -10.016], [2.086, 5.549, -9.974], [-4.132, 2.086, -8.611], [-0.117, 6.231, -8.656], [-3.997, 6.226, -8.671], [-4.106, 10.38, -8.553], [0.034, 2.08, -8.535], [-4.125, 4.205, -7.272], [-4.068, 8.26, -7.25], [0.007, -0.011, -7.21], [-0.055, 4.207, -7.232], [-0.026, 8.267, -7.278], [-6.205, 4.155, -5.904], [-6.217, 8.31, -5.937], [2.057, 8.311, -5.91], [-2.099, 4.157, -5.868], [-2.045, 8.309, -5.865], [-2.078, 10.389, -4.298], [-6.233, 6.233, -4.298], [2.078, 6.233, -4.298], [-2.078, 2.078, -4.298], [-2.078, 6.233, -4.298], [-4.156, 2.078, -2.695], [-4.156, 6.233, -2.695], [-4.156, 10.389, -2.695], [0.0, 2.078, -2.695], [0.0, 6.233, -2.695], [-4.156, 4.156, -1.348], [-4.156, 8.311, -1.348], [0.0, 0.0, -1.348], [0.0, 4.156, -1.348], [0.0, 8.311, -1.348], [-6.233, 4.156, 0.0], [-6.233, 8.311, 0.0], [2.078, 8.311, 0.0], [-2.078, 4.156, 0.0], [-2.078, 8.311, 0.0], [-2.078, 10.389, 1.603], [-6.233, 6.233, 1.603], [2.078, 6.233, 1.603], [-2.078, 2.078, 1.603], [-2.078, 6.233, 1.603], [-4.156, 2.078, 3.206], [-4.156, 6.233, 3.206], [-4.156, 10.389, 3.206], [0.0, 2.078, 3.206], [0.0, 6.233, 3.206], [-4.156, 4.156, 4.554], [-4.156, 8.311, 4.554], [0.0, 0.0, 4.554], [0.0, 4.156, 4.554], [0.0, 8.311, 4.554], [-6.241, 4.069, 5.869], [-6.229, 8.402, 5.885], [2.065, 8.366, 5.946], [-2.092, 4.14, 5.901], [-2.065, 8.227, 5.908], [-6.254, 6.229, 7.306], [-2.026, 10.292, 7.482], [-2.058, 6.162, 7.56], [2.07, 6.306, 7.563], [-2.254, 2.132, 7.591], [0.016, 2.398, 8.928], [-4.25, 6.172, 8.974], [-4.081, 10.405, 9.108], [-0.141, 10.327, 9.312], [0.016, 6.104, 9.282], [0.109, 0.26, 10.007], [-4.707, 8.271, 10.309], [-4.489, 4.264, 10.649], [0.883, 4.134, 10.661], [-0.018, 8.059, 10.726], [2.4, 8.53, 11.494], [-6.633, 5.418, 11.735], [-2.556, 3.542, 11.973], [-3.626, 6.564, 12.014], [-1.534, 10.976, 12.419], [-0.457, 7.68, 12.743], [0.552, 4.5, 12.788], [-4.706, 9.68, 12.971], [-0.435, 2.501, 12.903], [-1.344, 5.658, 12.912], [-3.878, 11.661, 12.98], [-5.731, 7.759, 12.973], [-2.612, 8.713, 13.002], [1.563, 6.482, 13.02], [0.521, 9.648, 13.018], [-1.572, 5.56, 15.095], [-0.53, 2.43, 15.092], [-2.592, 8.67, 15.162], [-0.525, 7.646, 15.261], [-3.645, 11.803, 15.155], [-2.64, 3.525, 15.266], [-5.712, 7.591, 15.168], [0.514, 4.495, 15.267], [-3.661, 6.55, 15.284], [1.548, 6.593, 15.19], [-6.718, 5.532, 15.302], [-4.678, 9.688, 15.287], [0.524, 9.734, 15.155], [-1.55, 10.821, 15.289], [-4.68, 4.532, 15.273], [2.598, 8.68, 15.349], [-4.681, 9.708, 17.529], [-3.636, 6.599, 17.503], [-0.523, 7.635, 17.502], [0.509, 4.514, 17.514], [-6.764, 5.559, 17.506], [-1.565, 10.754, 17.513], [-2.596, 3.484, 17.491], [2.593, 8.677, 17.502], [-0.52, 2.454, 17.541], [-3.64, 11.78, 17.56], [-4.676, 4.518, 17.563], [0.503, 9.72, 17.546], [1.547, 6.582, 17.546], [-5.719, 7.635, 17.552], [-2.6, 8.673, 17.528], [-1.558, 5.56, 17.544], [-5.722, 7.631, 19.857], [-4.683, 4.521, 19.866], [-1.562, 5.555, 19.855], [-0.524, 2.441, 19.849], [-3.645, 11.793, 19.864], [-2.606, 8.67, 19.83], [0.517, 9.713, 19.823], [1.552, 6.593, 19.869], [2.59, 8.677, 19.817], [-4.685, 9.705, 19.825], [-1.57, 10.74, 19.812], [-0.522, 7.643, 19.808], [0.522, 4.512, 19.815], [-6.768, 5.568, 19.816], [-3.642, 6.607, 19.809], [-2.593, 3.471, 19.805]]}}], "notes_on_the_results": {"notes": ["in cell 2 the two interfaces together are rich in the semiconductor's anions, as the search could choose among a face's endings and add atoms; a real contact with fewer to draw on could have another barrier", "the search could add or remove atoms at the chemical potentials given, as if from a reservoir, and the interface energy includes what that gained; had the two crystals been their only source, with pure elements left over or the alloy's proportions shifted, the same cells would give 2.08 J/m², or less if those elements reacted in turn", "along (001) this ordered alloy is a stack of pure planes, and the search tried only three of each face's four endings, so which parent compound's layer meets the contact, and a surplus of up to a plane, may come from that limit or from only a slight preference"]}, "run_times": ["structure search with the learned potential PET-MAD, 6 runs (95 to 192 atoms): 435 to 1,070 s each on 16 vCPUs (AMD EPYC, Intel Xeon).", "r²SCAN relaxation in our DFT code, 2 runs (172 to 178 atoms): 385 to 977 s each on 16 vCPUs (AMD EPYC).", "r²SCAN single point in our DFT code (178 atoms): 537 s on 60 vCPUs (Intel Xeon).", "r²SCAN single point in our DFT code (172 atoms): 234 s on 60 vCPUs (AMD EPYC)."]}